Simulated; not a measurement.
{"formula": "Y2Co2Ru", "space_group": "C2/c", "property": "magnetic ground state among collinear orders", "method": {"name": "r²SCAN", "program": "dft", "known_error": "On metals of V to Ni other than oxides and halides in our tests, it told rightly whether a magnet has a net moment or is an antiferromagnet in 82 of 96, made strong magnets' net moments 14% too large on average, and gave moments to 13 of 22 that have no magnetic order. Its competing phases and elements may have used any of our builds. Put on one zero, their energies agreed within 0.13 meV per atom in nine of ten, but about one magnetic run in fifty ended in another state."}, "notes": ["The moments are spins alone, and a site's is that within a sphere whose radius is about 0.4 of its atom's shortest bond.", "Moments that are too large can reverse the polarisation's sign, as they do in iron.", "r²SCAN puts the magnetic metals Cr, Fe and Co too low in energy beside many of their compounds, so one that has been made can seem unstable, most of all where that element is among its competing phases.", "In our tests r²SCAN made most magnetic metals' net moments too large, a few by over half. A weak moment can be several times too large, and even a large one may not be real."], "caution": "Some of these results are doubtful; see the notes after them.", "values": {"magnetic_order": "ferromagnetic", "kind_of_order_is_decided_in_this_method": true, "net_moment_μB_per_formula_unit": 2.81, "magnetisation_T": 0.35, "site_moments_μB": {"Y": -0.17, "Co": 1.56, "Ru": 0.76}, "spin_polarisation_at_fermi_level_percent": -26, "list_of_orders": [{"order": "parallel spins", "energy_meV_per_magnetic_atom": 0}, {"order": "spins opposed in none of the Co–Co pairs at 2.45 Å, half of the Co–Ru pairs at 2.47 Å, half of the Co–Co pairs at 2.80 Å and all at 4.06 Å (0.4 μB on Ru)", "energy_meV_per_magnetic_atom": 76}, {"order": "spins opposed in none of the Co–Co pairs at 2.45 Å, all at 2.80 Å and none at 4.06 Å (0.1 μB on Ru)", "energy_meV_per_magnetic_atom": 91}, {"order": "spins opposed in all of the Co–Co pairs at 2.45 Å, none of the Co–Ru pairs at 2.47 Å, none of the Co–Co pairs at 2.80 Å and none at 4.06 Å", "energy_meV_per_magnetic_atom": 154}]}, "structure": {"cell": {"a": 8.904, "b": 5.547, "c": 7.654, "beta": 102.45}, "sites": [["Y", "8f", 0.152, 0.1227, 0.1528], ["Co", "8f", 0.1335, 0.3662, 0.5013], ["Ru", "4e", 0, 0.6198, 0.25]], "relaxed_in": "r²SCAN", "starting_structure": "a calculated one from the Alexandria database"}, "ground_state": {"method": "r²SCAN", "program": "dft", "energy_above_hull_meV_per_atom": 64}, "notes_on_the_results": {"notes": ["By their coarse meshes of k-points, the list's energies can be several meV off.", "The polarisation is averaged over about 0.1 eV, and is negative since it favours the minority spin.", "This is the lowest state found from 17 collinear starts. The list's distances and energies, per Co, are from rougher runs with fewer k-points, on the structure relaxed from parallel spins. With the two compared states relaxed and with the full k-points, the best other state lies 60 meV per Co higher. The list leaves out further states, from +119 up.", "The ground state leaves out spin–orbit coupling, which is strong on Ru, and can change or remove the moments, and with them the order and any gap."]}}